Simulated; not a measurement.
{"formula": "HfMoC2", "space_group": "R3m", "property": "plasma frequency and Fermi velocity", "method": {"name": "r²SCAN", "program": "The DFT code and BoltzTraP2 26.3.1", "known_error": "In our tests on 28 metals, its plasma frequencies missed the measured ones by 13% in the median and were mostly too high, most of all in the magnets Fe and FeSn, at 1.7 and 2.6 times the measured."}, "notes": ["BoltzTraP2 interpolated the bands from 11473 irreducible k-points. The sums over the Fermi surface are at 300 K, without spin–orbit coupling. The plasma frequency is Drude's, unscreened. All electrons are taken to have one mean free path λ, which isn't calculated. Correlations that make electrons heavier are left out."], "caution": "Some of these results are doubtful; see the notes after them.", "structure": {"cell": {"a": 3.115, "c": 16.293}, "sites": [["Hf", "3a", 0, 0, 0], ["Mo", "3a", 0, 0, 0.1762], ["C", "3a", 0, 0, 0.427], ["C", "3a", 0, 0, 0.5855]], "relaxed_in": "r²SCAN", "starting_structure": "a calculated one from the Alexandria database"}, "values": {"plasma_frequency_eV": 0.92, "rms_fermi_velocity_1e5_m_per_s": 3.87, "resistivity_times_mean_free_path_1e-16_ohm_m2": 312, "lowest_plasma_frequency_eV": 0.3, "highest_plasma_frequency_eV": 1.11, "resistivity_times_mean_free_path_along_best_axis_1e-16_ohm_m2": 228, "resistivity_times_mean_free_path_along_worst_axis_1e-16_ohm_m2": null}, "ground_state": {"method": "r²SCAN", "program": "dft", "energy_above_hull_meV_per_atom": 103, "magnetic_order": "none"}, "notes_on_the_results": {"notes": ["The plasma frequency is 1.11 eV in the ab plane and 0.30 along c, with a root mean square of 0.92. On their own k-mesh, these sums have 0.025 states per eV and atom at the Fermi level.", "The resistivity times λ is 228 × 10⁻¹⁶ Ω m² in the ab plane and 1200 along c, with a harmonic mean of 312. A product of over 999 isn't given as a value, since it is only rough, and the k-mesh's noise can make it far too low.", "In this method it has few carriers, whose number rests on a slight overlap of the bands, so these figures are only rough."]}, "run_times": {"this_property": ["r²SCAN single point with band energies, 6 runs (4 atoms, 1,323 k-points): from 16 s (bands at 169 k-points) to 22 s (bands at 438 k-points) on 4 vCPUs (AMD EPYC), summing to 1.9 min.", "r²SCAN single point with band energies, 7 runs (4 atoms, 1,323 k-points): from 13 s (bands at 1,248 k-points) to 25 s (bands at 2,868 k-points) on 16 vCPUs (AMD EPYC), summing to 2.1 min.", "BoltzTraP2, band interpolation and Boltzmann transport, 3 runs (4 atoms): from 7 s (2 bands, 169 irreducible k-points) to 15 s (3 bands, 1,248 irreducible k-points) on 4 vCPUs (AMD EPYC), summing to 29 s.", "BoltzTraP2, band interpolation and Boltzmann transport, 2 runs (4 atoms, 3 bands): 73 s (3,818 irreducible k-points) and 10 min (11,473 irreducible k-points) on 32 vCPUs (AMD EPYC).", "Together these used 6.9 vCPU-hours."]}}